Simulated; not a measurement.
{"material": "amorphous SiO₂/largely crystalline HfO₂ with an oxide layer of 50% Mg and 50% Rb", "family": "dipole layers between amorphous silica and largely crystalline hafnia", "design": {"dopant": "Rb", "codopant": "Mg", "share": 50}, "added_cations_1e14_per_cm2": {"Mg": 3.63, "Rb": 3.63}, "method": "Learned potentials made this structure. NEP89 quenched the two films, and PET-MAD relaxed them, and then, with every mass set to 25 u, melted the middle of the stack at 5000 K, held it at 3200 K for 4.5 ps, cooled it to 1400 K in 9 ps and then to 100 K, and relaxed it. r²SCAN at 500 eV (PAW, Γ point, dipole correction) then relaxed it for up to 12 steps, towards 0.12 eV/Å. Atoms tagged 0 stayed where the potentials put them, and those tagged 2 moved as one body. The undoped stacks' and crystalline oxides' values were calculated beforehand in the DFT code, with the same PAW files. A threshold shift is the vacuum step of a blank, which is the same stack with a layer of HfO₂, less this stack's.", "check_against_measurements": "This method missed its check: for six elements, differences between mean shifts were 0.32 V off, where 0.25 was allowed and predicting no change gives 0.44. That supports a large change's direction, and not its size. The other quantities are unchecked. No measured shift was compared for Rb.", "limits": "There is no silicon channel, gate metal or fixed charge, and the layer was put at the interface by hand. The potentials have no explicit long-range electrostatics. PET-MAD's energies favour large dipoles more than r²SCAN's do, so it probably exaggerates differences between layers. The slab's free faces can set its gap. The melt's height is fixed by an assumed volume for each oxide, which the added thickness mostly repeats.", "note": "This is one small glass. Its step scatters from glass to glass by 0.6 to 1.2 V, depending on the layer, so only the mean of many is a prediction. A state's shares are as the DFT code divides it among the atoms, and another division would give other shares.", "zero_of_the_shifts": "The blank only adds HfO₂ to HfO₂, which should shift nothing, yet its vacuum step lies 0.26 ± 0.05 V from that of the stack with no layer, for an unknown cause. So the zero of these shifts is unsure by about that much, and those from the blank were mostly more negative than the measured ones.", "threshold_shift_of_all_cells_V": {"mean": -1.329, "standard_error": 0.092, "cells": 126, "mean_from_the_stack_with_no_layer": -1.071}, "r2SCAN": {"vacuum_step_hafnia_less_silica_eV": -0.464, "slab_gap_eV": 4.063, "highest_filled_state_shares": {"O": 0.94, "Si": 0.02, "Hf": 0.0, "Mg": 0.02, "Rb": 0.02}, "lowest_empty_state_shares": {"O": 0.64, "Si": 0.14, "Hf": 0.06, "Mg": 0.07, "Rb": 0.08}, "threshold_shift_V": -0.875, "largest_force_left_eV_per_angstrom": 0.084, "dopants": {"Mg": {"effective_coordination_number": 3.92, "oxygen_bond_angstrom": 2.006, "share_of_its_oxygens_on_Si": 0.77, "share_of_its_oxygens_on_Hf": 0.38}, "Rb": {"effective_coordination_number": 5.24, "oxygen_bond_angstrom": 2.946, "share_of_its_oxygens_on_Si": 0.74, "share_of_its_oxygens_on_Hf": 0.48}}, "Si_O_Si_bridges": 39, "oxygens_on_one_Si": 18, "O_O_bonds": 0}, "structure_from_the_learned_potentials": {"cell_angstrom": [10.5, 10.5, 29.0], "elements": "O Si O O O O Si O O O Si O O O Si O O Si O Si O Si O O O Si O Si Si O Si Si O O O O Si O O O O O Si O O O O O Si Si Si Si O O O O O O O O Si O O Si Si Si O O Si O Si O Hf O O O Hf Hf Hf O O O Hf Hf O O O Hf Hf O O Hf O O O O Hf O O Hf Hf Hf O O O O O O Hf O Hf O O O O O Hf O Hf Hf O Hf O Hf O O O O O O Hf O Hf O O O O O Hf Hf O O O O Mg O Mg Mg Rb O O Rb O Rb O Rb O Mg", "tags": "10101111011001011011101010001011110111000010000100101010010000010110110022222221112212211212111112211222112221112121212121212121221122121211121111111111111111", "positions_angstrom": [[7.187, 0.188, 13.651], [9.276, 6.598, 8.868], [1.001, 10.01, 9.85], [2.996, 5.014, 5.151], [6.365, 2.891, 10.751], [9.476, 9.723, 12.557], [7.848, 6.48, 15.808], [9.139, 1.845, 13.105], [1.563, 6.036, 6.882], [8.754, 6.57, 10.383], [0.176, 2.413, 13.033], [9.256, 2.443, 7.435], [2.486, 1.594, 8.875], [0.467, 1.201, 18.028], [8.118, 1.306, 7.324], [8.954, 2.821, 10.074], [3.952, 7.788, 15.38], [5.619, 5.34, 8.422], [2.824, 0.33, 11.348], [2.459, 0.199, 9.793], [3.732, 7.558, 12.922], [3.418, 9.474, 7.405], [1.098, 1.133, 13.538], [8.483, 7.932, 8.349], [2.193, 1.052, 15.934], [4.455, 5.193, 5.854], [5.246, 6.572, 5.491], [1.819, 4.564, 6.218], [1.97, 1.586, 17.478], [4.248, 5.209, 7.511], [1.277, 0.168, 14.898], [10.484, 3.323, 10.242], [6.545, 8.109, 13.396], [7.76, 4.778, 11.799], [0.328, 7.123, 8.814], [4.642, 9.899, 13.93], [8.424, 0.448, 12.634], [10.409, 4.754, 11.009], [0.644, 3.569, 8.722], [4.739, 2.2, 7.568], [10.146, 8.079, 6.44], [4.772, 8.794, 6.829], [6.212, 9.484, 14.196], [6.522, 4.073, 7.902], [7.016, 1.912, 6.29], [3.622, 9.763, 9.007], [6.17, 6.789, 7.949], [7.762, 0.718, 11.187], [5.922, 2.996, 6.811], [5.887, 7.631, 6.576], [7.589, 1.949, 10.178], [8.675, 8.676, 6.924], [0.328, 3.731, 13.859], [8.685, 10.321, 6.972], [0.638, 2.371, 11.412], [0.257, 4.085, 6.115], [2.465, 3.141, 6.739], [6.92, 5.769, 14.679], [2.119, 8.528, 7.258], [7.323, 1.287, 8.739], [10.026, 3.853, 7.568], [3.101, 0.407, 6.672], [5.366, 3.873, 5.552], [3.539, 8.68, 14.073], [0.922, 7.451, 7.321], [6.264, 4.446, 11.264], [5.609, 5.319, 10.025], [9.201, 5.213, 7.969], [9.148, 5.597, 11.613], [2.081, 9.402, 14.211], [3.167, 1.871, 7.42], [7.318, 8.254, 6.086], [9.713, 2.417, 22.32], [8.358, 9.421, 23.78], [3.107, 5.917, 23.79], [8.357, 5.916, 23.782], [9.725, 5.916, 22.313], [7.056, 4.164, 23.419], [9.725, 9.418, 22.311], [6.503, 10.423, 19.716], [10.086, 4.113, 18.24], [1.993, 6.151, 18.634], [1.811, 7.666, 23.42], [7.062, 7.667, 23.411], [1.776, 2.612, 20.156], [8.299, 0.681, 21.83], [5.908, 2.419, 23.848], [0.167, 5.877, 17.7], [5.699, 6.153, 18.748], [3.049, 4.159, 21.839], [7.73, 2.384, 18.638], [1.803, 0.669, 23.427], [4.062, 5.211, 15.081], [6.798, 6.894, 17.001], [6.802, 7.836, 19.322], [9.118, 5.47, 16.128], [6.257, 9.178, 17.706], [0.655, 2.417, 23.849], [5.578, 4.165, 22.035], [1.086, 0.75, 19.926], [3.061, 3.943, 19.513], [4.473, 5.917, 22.317], [0.329, 4.164, 22.037], [5.917, 5.922, 23.84], [9.762, 7.635, 17.942], [9.674, 2.099, 20.278], [3.062, 7.669, 21.836], [5.577, 0.671, 22.035], [4.461, 2.418, 22.327], [8.178, 9.887, 17.863], [2.926, 7.838, 19.715], [4.233, 7.698, 18.047], [5.918, 9.416, 23.841], [2.772, 0.696, 18.61], [5.588, 7.669, 22.023], [5.122, 0.3, 17.632], [7.056, 0.67, 23.419], [4.496, 2.615, 20.063], [4.472, 9.419, 22.319], [8.251, 0.68, 19.494], [3.099, 2.42, 23.808], [8.7, 3.892, 19.598], [8.3, 4.158, 21.831], [8.733, 7.789, 19.68], [0.666, 5.921, 23.844], [9.529, 9.595, 20.211], [3.107, 9.42, 23.791], [2.53, 3.094, 17.635], [0.329, 0.671, 22.036], [3.048, 0.681, 21.841], [5.16, 6.246, 13.849], [4.343, 4.966, 17.798], [1.804, 4.164, 23.426], [8.35, 2.419, 23.799], [1.323, 6.019, 16.018], [0.34, 7.668, 22.027], [9.555, 5.981, 20.115], [8.313, 7.669, 21.826], [4.644, 0.653, 19.494], [3.284, 6.254, 16.608], [4.235, 9.328, 20.237], [0.665, 9.414, 23.843], [1.571, 9.217, 19.798], [4.224, 5.924, 20.213], [10.45, 5.484, 14.583], [5.242, 4.765, 12.461], [9.387, 9.054, 16.563], [0.892, 10.347, 11.773], [2.767, 7.298, 10.38], [8.669, 7.794, 15.259], [6.471, 9.408, 15.763], [5.259, 2.843, 16.397], [7.083, 4.942, 19.232], [9.101, 2.395, 16.172], [10.397, 10.264, 15.513], [4.025, 2.049, 12.838], [9.591, 6.377, 12.937], [8.616, 8.055, 13.348]]}, "structure_after_r2SCAN": {"cell_angstrom": [10.5, 10.5, 29.0], "elements": "O Si O O O O Si O O O Si O O O Si O O Si O Si O Si O O O Si O Si Si O Si Si O O O O Si O O O O O Si O O O O O Si Si Si Si O O O O O O O O Si O O Si Si Si O O Si O Si O Hf O O O Hf Hf Hf O O O Hf Hf O O O Hf Hf O O Hf O O O O Hf O O Hf Hf Hf O O O O O O Hf O Hf O O O O O Hf O Hf Hf O Hf O Hf O O O O O O Hf O Hf O O O O O Hf Hf O O O O Mg O Mg Mg Rb O O Rb O Rb O Rb O Mg", "tags": "10101111011001011011101010001011110111000010000100101010010000010110110022222221112212211212111112211222112221112121212121212121221122121211121111111111111111", "positions_angstrom": [[7.288, 0.089, 13.665], [9.276, 6.598, 8.868], [1.043, 9.988, 9.877], [2.996, 5.014, 5.151], [6.401, 2.851, 10.745], [9.563, 9.664, 12.537], [7.994, 6.341, 15.799], [9.221, 1.773, 13.104], [1.563, 6.036, 6.882], [8.784, 6.56, 10.388], [0.257, 2.342, 13.023], [9.256, 2.443, 7.435], [2.486, 1.594, 8.875], [0.634, 1.036, 18.021], [8.118, 1.306, 7.324], [8.982, 2.778, 10.078], [4.018, 7.68, 15.387], [5.619, 5.34, 8.422], [2.883, 0.351, 11.344], [2.483, 0.205, 9.804], [3.853, 7.449, 12.916], [3.418, 9.474, 7.405], [1.172, 1.057, 13.534], [8.483, 7.932, 8.349], [2.321, 0.914, 15.912], [4.455, 5.193, 5.854], [5.246, 6.572, 5.491], [1.819, 4.564, 6.218], [2.136, 1.427, 17.474], [4.248, 5.209, 7.511], [1.392, 0.059, 14.87], [10.507, 3.284, 10.244], [6.668, 8.001, 13.401], [7.796, 4.751, 11.772], [0.328, 7.123, 8.814], [4.758, 9.777, 13.936], [8.502, 0.378, 12.63], [10.436, 4.718, 10.992], [0.644, 3.569, 8.722], [4.739, 2.2, 7.568], [10.146, 8.079, 6.44], [4.772, 8.794, 6.829], [6.325, 9.368, 14.207], [6.522, 4.073, 7.902], [7.016, 1.912, 6.29], [3.622, 9.763, 9.007], [6.17, 6.789, 7.949], [7.812, 0.671, 11.196], [5.922, 2.996, 6.811], [5.887, 7.631, 6.576], [7.622, 1.904, 10.193], [8.675, 8.676, 6.924], [0.429, 3.66, 13.842], [8.685, 10.321, 6.972], [0.685, 2.33, 11.397], [0.257, 4.085, 6.115], [2.465, 3.141, 6.739], [7.063, 5.643, 14.66], [2.119, 8.528, 7.258], [7.323, 1.287, 8.739], [10.026, 3.853, 7.568], [3.101, 0.407, 6.672], [5.366, 3.873, 5.552], [3.648, 8.564, 14.07], [0.922, 7.451, 7.321], [6.301, 4.401, 11.254], [5.629, 5.29, 10.025], [9.201, 5.213, 7.969], [9.188, 5.564, 11.603], [2.194, 9.316, 14.134], [3.167, 1.871, 7.42], [7.318, 8.254, 6.086], [9.889, 2.248, 22.316], [8.534, 9.252, 23.777], [3.283, 5.747, 23.787], [8.533, 5.747, 23.778], [9.902, 5.746, 22.31], [7.232, 3.995, 23.416], [9.901, 9.249, 22.308], [6.665, 10.279, 19.691], [10.254, 3.942, 18.222], [2.159, 6.0, 18.624], [1.987, 7.497, 23.417], [7.238, 7.498, 23.408], [1.968, 2.43, 20.16], [8.475, 0.511, 21.826], [6.084, 2.25, 23.845], [0.319, 5.721, 17.709], [5.879, 5.994, 18.743], [3.225, 3.99, 21.836], [7.909, 2.225, 18.628], [1.979, 0.5, 23.424], [4.239, 5.099, 15.112], [6.949, 6.739, 16.996], [6.984, 7.682, 19.318], [9.254, 5.327, 16.135], [6.411, 9.039, 17.716], [0.831, 2.248, 23.846], [5.754, 3.995, 22.032], [1.246, 0.586, 19.93], [3.243, 3.777, 19.514], [4.649, 5.748, 22.314], [0.505, 3.995, 22.033], [6.094, 5.753, 23.836], [9.921, 7.482, 17.946], [9.856, 1.926, 20.267], [3.238, 7.5, 21.832], [5.753, 0.502, 22.032], [4.637, 2.249, 22.323], [8.336, 9.756, 17.832], [3.108, 7.678, 19.727], [4.408, 7.536, 18.035], [6.095, 9.246, 23.838], [2.935, 0.522, 18.592], [5.764, 7.499, 22.02], [5.272, 0.153, 17.637], [7.232, 0.5, 23.415], [4.677, 2.455, 20.057], [4.649, 9.249, 22.316], [8.42, 0.51, 19.479], [3.275, 2.251, 23.805], [8.882, 3.723, 19.593], [8.476, 3.989, 21.828], [8.905, 7.611, 19.689], [0.842, 5.751, 23.84], [9.698, 9.426, 20.196], [3.283, 9.251, 23.788], [2.701, 2.934, 17.641], [0.505, 0.502, 22.033], [3.224, 0.511, 21.837], [5.293, 6.144, 13.867], [4.515, 4.814, 17.803], [1.98, 3.995, 23.423], [8.526, 2.25, 23.796], [1.464, 5.882, 16.024], [0.516, 7.498, 22.023], [9.743, 5.807, 20.106], [8.489, 7.5, 21.823], [4.791, 0.491, 19.501], [3.426, 6.112, 16.638], [4.426, 9.153, 20.229], [0.841, 9.245, 23.839], [1.762, 9.054, 19.825], [4.406, 5.762, 20.213], [10.569, 5.409, 14.583], [5.294, 4.68, 12.465], [9.562, 8.902, 16.576], [0.97, 10.279, 11.809], [2.879, 7.287, 10.391], [8.822, 7.656, 15.264], [6.589, 9.252, 15.764], [5.612, 2.748, 16.501], [7.276, 4.784, 19.192], [9.292, 2.247, 16.174], [10.521, 10.116, 15.474], [4.156, 1.951, 12.953], [9.678, 6.315, 12.925], [8.734, 7.995, 13.368]]}, "run_times": ["melt and quench of 2 cells with the learned potential PET-MAD, 64 runs (158 atoms): 4,064 to 5,571 s each on 4 vCPUs (AMD EPYC).", "r²SCAN relaxation, 126 runs (158 atoms): 115 to 1,168 s each on 16 vCPUs (AMD EPYC, Intel Xeon).", "HSE06 single point, 4 runs (158 atoms): 514 to 966 s each on 16 vCPUs (AMD EPYC, Intel Xeon)."]}